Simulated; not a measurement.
{"formula": "ThPaPu2As4", "space_group": "P2/m", "property": "band gap", "method": {"name": "HSE06, without phonons or spin–orbit coupling", "program": "dft", "known_error": "In our tests HSE06 closed several narrow gaps, of up to 0.3 eV, and an optical one of 0.75 eV. A zero can also be false where the real crystal has a lower symmetry."}, "notes": ["The remaining notes are on the crystal's structure and ground state.", "Few compounds of Pa have been made, so a missing competing phase is likelier than usual.", "A partly filled 5f shell has several states in r²SCAN, and a calculation can end in one that is up to 0.1 eV per atom above the lowest, with another gap and another ranking of the magnetic orders. In our tests, r²SCAN's volumes for metals with moments on plutonium ran from 6% too small to 10% too large.", "The ground state's moments on plutonium are the spins alone, without the orbital moments that spin–orbit coupling brings. The real moments on plutonium, and their order, may be quite different, and in many such metals they vanish.", "DFT can miss strong correlation in the 5f bands of protactinium and plutonium, so the real states at the Fermi level may be quite different.", "r²SCAN+rVV10 can give a metal moments that are too large, or that the real one lacks, and can choose the wrong order."], "caution": "Some of these results are doubtful; see the notes after them.", "values": {"band_gap_eV": 0.0}, "structure": {"cell": {"a": 7.201, "b": 4.157, "c": 7.203, "beta": 109.41}, "sites": [["Th", "1a", 0, 0, 0], ["Pa", "1f", 0, 0.5, 0.5], ["Pu", "1e", 0.5, 0.5, 0], ["Pu", "1g", 0.5, 0, 0.5], ["As", "2m", 0.2452, 0, 0.7414], ["As", "2n", 0.2497, 0.5, 0.2573]], "relaxed_in": "r²SCAN+rVV10", "starting_structure": "a calculated one from the Alexandria database"}, "ground_state": {"method": "r²SCAN+rVV10", "program": "dft", "energy_above_hull_meV_per_atom": 10, "band_gap_eV": 0.0, "band_gap_with_spin_orbit_eV": 0.0, "magnetic_order": "antiferromagnetic"}, "notes_on_the_results": {"notes": ["HSE06's state is the lower of two that were found with the d or f orbitals filled differently, by 24 meV per atom.", "The moments change markedly in HSE06: one on Pa is 0.83 μB, against 0.00 μB in r²SCAN+rVV10."]}, "run_times": {"this_property": ["HSE06 single point with band energies, 4 runs (16 atoms, 40 k-points, bands at 10 k-points, spin-polarised): 48 to 68 min each on 32 vCPUs (Intel Xeon), summing to 4.1 h.", "PBEsol+U single point, 3 runs (16 atoms, 6 k-points, spin-polarised): 49 s to 7.8 min each on 4 vCPUs (Intel Xeon), summing to 9.9 min.", "PBEsol+U search for the lowest filling of the orbitals (16 atoms, 6 k-points, spin-polarised, light settings): 4.9 min on 4 vCPUs (Intel Xeon).", "Together these used 134 vCPU-hours."]}}